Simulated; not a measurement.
{"formula": "Y3Sc7", "space_group": "C2/m", "property": "a calculation that gave no result", "of": {"calculation": "a calculation of field gradients", "settings": {"element": "Sc", "spin_orbit": false}}, "method": {"name": "a calculation of field gradients, for the crystal as relaxed in r²SCAN", "program": "dft"}, "notes": ["The remaining notes are on the crystal's structure and ground state.", "r²SCAN can give a metal moments that are too large, or that the real one lacks, and can choose the wrong order."], "structure": {"cell": {"a": 17.399, "b": 4.94, "c": 6.723, "beta": 105.54}, "sites": [["Y", "2a", 0, 0, 0], ["Y", "4i", 0.1979, 0, 0.6016], ["Sc", "2c", 0, 0, 0.5], ["Sc", "4i", 0.1992, 0, 0.0979], ["Sc", "4i", 0.3993, 0, 0.1995], ["Sc", "4i", 0.4015, 0, 0.7026]], "relaxed_in": "r²SCAN", "starting_structure": "a calculated one from the Alexandria database"}, "ground_state": {"method": "r²SCAN", "program": "dft", "energy_above_hull_meV_per_atom": 85, "magnetic_order": "antiferromagnetic"}, "notes_on_the_results": {"notes": ["The electrons settled in another state when they were calculated again."]}, "run_times": {"this_calculation": ["r²SCAN single point with electric field gradients, with its SCF unconverged, 3 runs (20 atoms, 400 k-points, spin-polarised): 4.7 to 12 min each on 16 vCPUs, summing to 28 min.", "r²SCAN single point with electric field gradients, 3 runs (20 atoms, 400 k-points, spin-polarised): 6.1 to 6.5 min each on 32 vCPUs (Intel Xeon), summing to 19 min.", "Together these used 18 vCPU-hours."]}}